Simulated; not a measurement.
{"formula": "AgCuCdCl4", "space_group": "Imma", "property": "spin–orbit splittings at the band edges", "method": {"name": "r²SCAN with spin–orbit coupling", "program": "dft", "known_error": "In our tests on 11 semiconductors with no atom heavier than tellurium, r²SCAN's split-off energies were typically 5% under the measured ones (in Carrier and Wei, arXiv:cond-mat/0403409), while its gaps are usually too narrow, and its spin splittings have had only one test against measurement (Sakano et al., arXiv:1205.3005)."}, "notes": ["The bands, and so the gap, were made self-consistent with spin–orbit coupling, with no atom moved.", "The crystal has an inversion, which with time reversal keeps every level twofold, so no band's spins are split.", "The remaining notes are on the crystal's structure and ground state.", "r²SCAN binds monovalent Cu in halides too weakly against divalent Cu and the metal, by 0.3 to 0.5 eV for each Cu atom in our tests against measurement. So it makes the real CuCl, CuBr and CuI unstable, and halides with less Cu too stable.", "r²SCAN puts Cu's and Ag's filled d levels too high, so such a compound's gap is typically 1 to 2 eV too narrow, and can close."], "structure": {"cell": {"a": 7.303, "b": 7.856, "c": 11.127}, "sites": [["Ag", "4e", 0, 0.25, 0.6657], ["Cu", "4c", 0.25, 0.25, 0.25], ["Cd", "4a", 0, 0, 0], ["Cl", "8h", 0, 0.0392, 0.2356], ["Cl", "8i", 0.2432, 0.25, 0.0019]], "relaxed_in": "r²SCAN", "starting_structure": "a calculated one from the Alexandria database"}, "values": {"r²SCAN_gap_without_the_coupling_eV": 0.72, "r²SCAN_gap_with_the_coupling_eV": 0.71, "valence_top_at": "Γ", "conduction_bottom_at": "Γ", "valence_spin_splitting_meV": 0, "valence_spin_splitting_coefficient_α_eV_Å": 0, "conduction_spin_splitting_meV": 0, "conduction_spin_splitting_coefficient_α_eV_Å": 0}, "ground_state": {"method": "r²SCAN", "program": "dft", "energy_above_hull_meV_per_atom": 58, "magnetic_order": "none"}, "notes_on_the_results": {"notes": ["Without the coupling, neither edge is a threefold level that lies clear of the other bands, so no split-off energy is given."]}, "run_times": {"this_property": ["r²SCAN+SOC single point with band energies (14 atoms, 48 k-points, with a search for the band edges over many further k-points): 19 s on 16 vCPUs (Intel Xeon)."]}}